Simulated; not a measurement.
{"reaction": "[SbF(OH)₃]⁻ + HF ⇌ [SbF₂(OH)₂]⁻ + H₂O", "what": "Exchange of hydroxide, oxide or water for HF, to give Sb(III) with 2 × fluoride, at a net charge of −1", "ligand": {"name": "fluoride", "as_a_neutral_molecule": "HF", "SMILES_without_its_movable_protons,_and_with_its_donors_numbered": "[F-:1]"}, "about": "An equilibrium in water at 25 °C and infinite dilution, of the sort that decides what wet etches, cleans and polishes dissolve and keep in solution. A complex here has one central atom, and is given in its lowest form found, with whatever number of bound waters that has. Ions and ligands are crossed to fill series, so many of these species would really precipitate, polymerise or react further, or form too slowly to be seen, and none of that is considered.", "series": ["Exchange of hydroxide, oxide or water for HF, to give M(III) with 2 × fluoride, at a net charge of −1", "Exchange of hydroxide, oxide or water for L, with a charge of 0, to give Sb(III) with 2 × L, at a net charge of −1", "Exchange of hydroxide, oxide or water for HF, to give Sb(III) with n × fluoride, at a net charge of −1", "Exchange of hydroxide, oxide or water for HF, to give Sb(III) with 2 × fluoride, at a net charge of q"], "method": {"solvent": "There are two models of the water, both inside a continuum. The fuller one gives each solute 12 explicit outer waters, beyond any that are bound to its centre. The other has no outer waters. The continuum has no hydrogen bonds, and hydrates small or highly charged ions too weakly, so without outer waters a reaction that neutralises charge is often too favourable by many powers of ten.", "structures": "The learned potential OrbMol-v2, with a cheap continuum and corrections from DFT, searched the number of bound waters, the donors, the protons' places, the shape and the conformation. The lowest forms were then relaxed in B3LYP-D4 by PySCF, in C-PCM water with SMD's radii, with def2-SVP on H to F, def2-TZVP on heavier atoms (less the main groups' f functions), and diffuse functions on N, chalcogens and halogens. They were ranked by their free energy in ωB97M-V, the main method, less 8 kJ/mol for each bound water, which is our estimate of its gain from outer waters. The lowest was given outer waters, as were any close second and any likely form with one or two more bound waters, which may last only among outer ones. The lowest of those was then taken, by that method and the potential's vibrations, or by DFT's own where those were in doubt. It's used in every method. The model with no outer waters uses the form from which that cluster was begun, which needn't be its own lowest. Except under its clusters, a species is described below as it is with no outer waters.", "outer_waters": "The learned potential searched about 250 arrangements of the outer waters on that form, and B3LYP-D4 relaxed the whole of the likeliest cluster in which the solute keeps its protons and ligands. Its vibrations are from one-sided differences of DFT's forces, less the potential's estimate of their anharmonic error. A solute X has the chemical potential of X(H₂O)₁₂, less that of (H₂O)₁₂ at a twelfth of the liquid's concentration. One minimum so stands for the liquid's many arrangements. Bound waters may come off as it relaxes, which leaves more than 12 outer ones, and those further ones are subtracted at water's own chemical potential. The solute's conformation isn't searched again among the waters, so it may keep an inner hydrogen bond that they would really open. A free ligand, or an ion with only water's ligands, usually has the mean of two or three independent searches. Any CCSD(T) value with outer waters is ωB97M-V's, plus what CCSD(T) changes in the reaction without them, in which each proton is for this counted as H₃O⁺ less H₂O. There is none if a species has another form among the waters.", "free_energies": "All methods share the terms for nuclear motion: a rigid rotor with B3LYP-D4's unscaled harmonic vibrations, from differences of its forces, with Grimme's free-rotor entropy for modes under about 100 cm⁻¹. Small imaginary wavenumbers, which waters' nearly free turns often give, count as real. The terms include the spin's multiplicity and the symmetry number, which for a complex and its clusters is that of its donors on the nearest ideal polyhedron, halved if it's chiral and its ligand isn't. A linear complex has the whole molecule's, if that is larger. Other forms, conformers and orbital degeneracy aren't counted. Solutes are at 1 mol/L, and water is the pure liquid.", "energies": "Final energies are single points by PySCF, in the def2-TZVPD basis with density fitting, in SMD's continuum of water at 25 °C, with SMD18's radii for Br and I and at least 2 Å for each metal. Elements past Kr have def2's scalar-relativistic core potentials, and there is no other relativity, no spin–orbit coupling and no counterpoise correction. The second continuum is C-PCM, with 1.2 times the van der Waals radii (1.32 Å for H, and at least 2.4 Å for metals) and no surface tensions. The values in a vacuum are on the same structures. There most ions with two or more negative charges don't bind their last electrons, which only the basis holds in. CCSD(T) is a composite estimate of its basis limit in a vacuum, with ωB97M-V's solvation energy added: Hartree–Fock in quadruple zeta, MP2's correlation extrapolated from triple and quadruple zeta (both by PySCF), and Psi4's DLPNO-CCSD(T) less its local MP2 in triple zeta, with its normal cut-offs, but for a tight one on pairs and looser ones on triples. The bases are jun-cc-pV(n+d)Z for H, B to F and Al to Cl, cc-pwCVnZ for the d block, and aug-cc-pwCVnZ less its highest diffuse shell for the heavier p block, with core potentials from Cu on. The d block's outer cores and the heavier p block's d shells are correlated, and other cores are frozen. On 14 small reactions of ours, the local approximation was 0.014 eV (0.6% of their mean size) from canonical CCSD(T) on average, and at most 0.04 eV (3%), and bound every complex a little too weakly.", "water": "With outer waters, a water molecule's chemical potential is the step from (H₂O)₁₂ to (H₂O)₁₃, by the means of about 16 searches of each. Without them, it's that of one molecule in the continuum, at 55.34 mol/L.", "properties": "Charges, spins and Wiberg's bond orders are of ωB97M-V's orbitals in SMD, in intrinsic atomic orbitals that are built on the free atoms' Hartree–Fock orbitals. The frontier levels are that calculation's too, where the lowest empty one is often a diffuse state, and the dipole is about the centre of mass.", "tests": "Of 464 species that were searched again with twice the starts, 13 came out over 14 kJ/mol lower with outer waters, which is 2.5 powers of ten in a constant, and 13 as much higher. The largest fall was 25 kJ/mol. Of 925 searches of outer waters on ions that had several, 1 ended over 25 kJ/mol above their middle one, or the lower of two. Such a stray is left out, but wouldn't be noticed in a complex with a ligand, which nearly always has only one. In 189 reactions with no outer waters, ωB97M-V/def2-QZVPPD was 2.9 kJ/mol from the main method on average (4.2% of their free energies' mean size). In 189 reactions with no outer waters, ωB97M-V by Psi4 was 0.9 kJ/mol from the main method on average (1.3% of their free energies' mean size).", "runs": "The runs below include those on rival forms, whose warnings needn't apply to the forms that are used."}, "results": [{"model": "with 12 outer waters", "equation": "[SbF(OH)₃]⁻ + HF ⇌ [SbF₂(OH)₂]⁻ + H₂O", "known_error": "We found too few measured constants of this sort to check it. As a rough guide, this is the check of our binding constants. Against 553 binding constants that were measured, or follow from measured constants, ωB97M-V's values with 12 outer waters were 2.5 powers of ten off on average (50% of their mean size), with a mean error of +1.8.", "scatter": "Independent searches of one solute's outer waters scatter by about 6 kJ/mol, which here is a standard deviation of about 1.5 in the value.", "log₁₀ K of exchange": {"ωB97M-V": 6.1, "PBE0-D3(BJ)": 5.0, "r²SCAN-D4": 5.0, "CCSD(T)": 5.6}, "agreement": "The 4 methods agree in sign, and span 1.1, or 18% of ωB97M-V's value. They share the structures and the model of the water, whose errors aren't in that spread."}, {"model": "with no outer waters", "equation": "[SbF(OH)₃]⁻ + HF ⇌ [SbF₂(OH)₂]⁻ + H₂O", "known_error": "We found too few measured constants of this sort to check it. As a rough guide, this is the check of our binding constants. Against 553 binding constants that were measured, or follow from measured constants, ωB97M-V's values with no outer waters were 9.3 powers of ten off on average (185% of their mean size), with a mean error of +9.3.", "log₁₀ K of exchange": {"ωB97M-V": 10.0, "PBE0-D3(BJ)": 9.7, "r²SCAN-D4": 10.2, "LC-ωPBE-D3(BJ)": 10.3, "CCSD(T)": 9.5}, "agreement": "The 5 methods agree in sign, and span 0.8, or 8% of ωB97M-V's value. They share the structures and the model of the water, whose errors aren't in that spread.", "in_another_continuum": {"ωB97M-V in C-PCM": 10.0}}], "free_energy's_parts_kJ_per_mol": {"ωB97M-V energy in a vacuum": -56.9, "ωB97M-V SMD solvation": -11.7, "B3LYP-D4 nuclear motion, with spin and symmetry": 11.8, "total with no outer waters": -56.9, "ωB97M-V change to the model with outer waters": 22.3, "total with 12 outer waters": -34.5}, "species": [{"species": "[SbF(OH)₃]⁻", "spin": "singlet", "coordination_number": 4, "shape": "seesaw", "opposite_each_other": ["F and OH"], "bonds_to_the_centre": [{"donor": "F", "B3LYP-D4_lengths_Å": [2.207], "ωB97M-V_bond_orders": [0.33]}, {"donor": "OH", "B3LYP-D4_lengths_Å": [2.041, 2.041, 2.099], "ωB97M-V_bond_orders": [0.64, 0.64, 0.57]}], "ωB97M-V_charges_e": {"Sb": 1.58, "F": -0.77, "OH, on average": -0.6}, "most_positive_proton": {"on": "O", "ωB97M-V_charge_e": 0.383, "B3LYP-D4_bond_length_Å": 0.972}, "ωB97M-V_levels_eV": {"highest filled": -9.181, "lowest empty": 1.081}, "ωB97M-V_dipole_D": 2.75, "ωB97M-V_SMD_solvation_energy_kJ_per_mol": -273.1, "CCSD_T1_diagnostic": 0.0163, "B3LYP-D4_zero_point_energy_kJ_per_mol": 103.3, "symmetry_number": 1, "searched": {"relaxations by the learned potential": 264, "constitutions ranked by DFT": 7, "forms that DFT began to relax": 8}, "its_clusters_with_outer_waters": [{"hydrogen_bonds_given_to_the_outer_waters": 3, "hydrogen_bonds_taken_from_them": 6, "ωB97M-V_charge_on_them_e": -0.36, "B3LYP-D4_bonds_to_the_centre_Å": {"F": [2.368], "OH": [2.028, 2.033, 2.075]}, "ωB97M-V_chemical_potential_less_that_with_no_outer_waters_kJ_per_mol": -5.3}]}, {"species": "HF", "spin": "singlet", "most_positive_proton": {"on": "F", "ωB97M-V_charge_e": 0.511, "B3LYP-D4_bond_length_Å": 0.936}, "ωB97M-V_most_negative_donor's_charge_e": -0.51, "ωB97M-V_levels_eV": {"highest filled": -14.327, "lowest empty": 2.126}, "ωB97M-V_dipole_D": 2.17, "ωB97M-V_SMD_solvation_energy_kJ_per_mol": -17.9, "CCSD_T1_diagnostic": 0.01, "B3LYP-D4_zero_point_energy_kJ_per_mol": 23.4, "symmetry_number": 1, "searched": {"relaxations by the learned potential": 88, "constitutions ranked by DFT": 1, "forms that DFT began to relax": 1}, "its_clusters_with_outer_waters": [{"hydrogen_bonds_given_to_the_outer_waters": 1, "hydrogen_bonds_taken_from_them": 2, "ωB97M-V_charge_on_them_e": 0.17, "ωB97M-V_chemical_potential_less_that_with_no_outer_waters_kJ_per_mol": -12.1}, {"hydrogen_bonds_given_to_the_outer_waters": 1, "hydrogen_bonds_taken_from_them": 1, "ωB97M-V_charge_on_them_e": 0.16, "ωB97M-V_chemical_potential_less_that_with_no_outer_waters_kJ_per_mol": -9.1}, {"hydrogen_bonds_given_to_the_outer_waters": 1, "hydrogen_bonds_taken_from_them": 2, "ωB97M-V_charge_on_them_e": 0.17, "ωB97M-V_chemical_potential_less_that_with_no_outer_waters_kJ_per_mol": -8.6}]}, {"species": "[SbF₂(OH)₂]⁻", "spin": "singlet", "coordination_number": 4, "shape": "seesaw", "opposite_each_other": ["F and F"], "bonds_to_the_centre": [{"donor": "F", "B3LYP-D4_lengths_Å": [2.123, 2.124], "ωB97M-V_bond_orders": [0.39, 0.39]}, {"donor": "OH", "B3LYP-D4_lengths_Å": [2.032, 2.033], "ωB97M-V_bond_orders": [0.66, 0.66]}], "ωB97M-V_charges_e": {"Sb": 1.64, "F, on average": -0.74, "OH, on average": -0.57}, "most_positive_proton": {"on": "O", "ωB97M-V_charge_e": 0.385, "B3LYP-D4_bond_length_Å": 0.972}, "ωB97M-V_levels_eV": {"highest filled": -9.405, "lowest empty": 1.109}, "ωB97M-V_dipole_D": 4.32, "ωB97M-V_SMD_solvation_energy_kJ_per_mol": -272.0, "CCSD_T1_diagnostic": 0.0165, "B3LYP-D4_zero_point_energy_kJ_per_mol": 74.2, "symmetry_number": 2, "searched": {"relaxations by the learned potential": 264, "constitutions ranked by DFT": 10, "forms that DFT began to relax": 8}, "B3LYP-D4_harmonic_wavenumbers_cm⁻¹": "123 132 206 206 222 255 276 339 378 497 534 849 858 3766 3767", "B3LYP-D4_atoms_Å": "Sb 0.000 0.000 0.000; F 1.993 -0.374 0.632; F -1.930 -0.366 -0.808; O -0.367 -1.688 1.071; O 0.593 -0.926 -1.709; H -1.292 -1.949 0.928; H 1.554 -1.067 -1.666", "its_clusters_with_outer_waters": [{"hydrogen_bonds_given_to_the_outer_waters": 2, "hydrogen_bonds_taken_from_them": 6, "ωB97M-V_charge_on_them_e": -0.3, "B3LYP-D4_bonds_to_the_centre_Å": {"F": [2.128, 2.192], "OH": [2.015, 2.033]}, "ωB97M-V_chemical_potential_less_that_with_no_outer_waters_kJ_per_mol": -2.0}], "the_first_cluster's_B3LYP-D4_atoms_Å": "Sb 0.000 0.000 0.000; F 1.682 0.580 1.168; F -1.536 -0.980 -1.218; O 0.092 -1.695 1.086; O 1.272 -0.649 -1.446; H -0.222 -2.492 0.592; H 2.194 -0.828 -1.115; O -0.399 -4.099 -0.258; H -1.305 -4.054 -0.633; H 0.177 -3.861 -1.024; O -5.437 -3.375 -1.830; H -4.449 -3.345 -1.803; H -5.677 -2.831 -2.594; O 4.344 0.428 1.349; H 4.454 -0.276 2.028; H 3.369 0.563 1.312; O 1.362 -5.423 1.378; H 1.802 -6.114 0.860; H 0.642 -5.087 0.795; O 2.530 -2.888 1.431; H 2.251 -3.832 1.436; H 1.680 -2.384 1.364; O 4.346 -1.749 3.125; H 3.695 -2.242 2.565; H 5.151 -2.288 3.107; O -2.690 -3.346 -1.677; H -2.359 -2.450 -1.429; H -2.279 -3.482 -2.564; O -1.231 -3.324 -4.067; H -0.379 -3.365 -3.577; H -1.384 -2.354 -4.154; O 3.748 -1.475 -0.631; H 4.115 -0.768 -0.054; H 3.380 -2.117 0.021; O 1.017 -3.175 -2.407; H 1.922 -3.460 -2.601; H 1.091 -2.234 -2.097; O -1.556 -0.556 -3.899; H -1.611 -0.650 -2.922; H -0.650 -0.198 -4.039; O 1.076 0.392 -3.941; H 1.221 0.029 -3.029; H 1.659 -0.129 -4.514"}], "run_times": ["a search by a learned potential (OrbMol-v2, with a cheap continuum), with single points by B3LYP-D4 in C-PCM water in PySCF, 4 runs (2 to 8 atoms): 18 to 60 s each on 8 vCPUs (AMD EPYC).", "relaxation of the likeliest forms by B3LYP-D4 in C-PCM water, in PySCF, 6 runs (2 to 11 atoms): 16 to 134 s each on 4 vCPUs (AMD EPYC).", "a search by a learned potential (OrbMol-v2, with a cheap continuum), with single points and forces by B3LYP-D4 in C-PCM water in PySCF, 2 runs (10 to 11 atoms): 58 to 121 s each on 8 vCPUs (AMD EPYC, Intel Xeon).", "vibrations by B3LYP-D4 in C-PCM water, in PySCF, 4 runs (2 to 8 atoms): 5 to 93 s each on 4 vCPUs (AMD EPYC).", "def2-TZVPD single points in PySCF, in four functionals in SMD water, and in ωB97M-V also in C-PCM and a vacuum, 8 runs (2 to 8 atoms): 9 to 108 s each on 4 vCPUs (AMD EPYC, Intel Xeon).", "a search for forms with more bound waters by a learned potential (OrbMol-v2, with a cheap continuum), with single points by B3LYP-D4 in C-PCM water in PySCF, 2 runs (10 to 11 atoms): 26 s each on 8 vCPUs (AMD EPYC).", "a search of outer waters by a learned potential (OrbMol-v2, with a cheap continuum), 7 runs (38 to 47 atoms): 374 to 795 s each on 32 vCPUs (AMD EPYC, Intel Xeon).", "relaxation with outer waters by B3LYP-D4 in C-PCM water, in PySCF, 7 runs (38 to 47 atoms): 313 to 683 s each on 16 vCPUs (AMD EPYC, Intel Xeon).", "def2-TZVPD single points in PySCF, in three functionals in SMD water, 4 runs (43 to 47 atoms): 588 to 1,077 s each on 16 vCPUs (AMD EPYC).", "vibrations with outer waters by B3LYP-D4 in C-PCM water, in PySCF, 5 runs (38 to 44 atoms): 856 to 1,766 s each on 32 vCPUs (AMD EPYC, Intel Xeon).", "def2-TZVPD single points in PySCF, in three functionals in SMD water, 3 runs (38 atoms): 551 to 857 s each on 8 vCPUs (AMD EPYC, Intel Xeon)."]}